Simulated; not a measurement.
{"formula": "ZrTiRh2Sb2", "space_group": "Pm", "property": "orbital make-up of the electronic states", "method": {"name": "r²SCAN, with Löwdin's projections of the states", "program": "our DFT code", "known_error": "In our tests on 61 crystals, our DFT code and VASP agreed within 0.05 eV on a centre and 1 point on a share nine times in ten, but another choice of orbitals often changes a share by 10 to 60% of itself, and typically moves a centre by 0.1 eV, or by 0.3 for an early metal's d and 0.7 for a metal's p."}, "notes": ["Our DFT code projects the states on free atoms' orbitals, made orthogonal by Löwdin's method, and our own script averages over energy, so counts and shares are approximate.", "A shell's centre is the mean energy of the middle 80% of its filled states, over all its element's atoms, and its marks are the means around their 10% and 90% points. Its count includes its share of the bonds, so a formally empty shell has one too.", "Energies are from the valence-band top, and states are counted down to −12 eV, or −17 for Zr 4d, Ti 3d, Sb 5s and Sb 5p. A shell may have gaps between its marks, so its centre is a mean and needn't be a level. Weight in a distant band can pull a mark far out, and the centre too.", "The shares of the highest filled and the lowest empty state are means over any states that are degenerate with them. Those within 0.3 eV can differ, since a flatter band nearby can outweigh that state.", "The rest of the states lies in shells that aren't named, such as most elements' outer s, or in no orbital, as between the atoms. Most metals' empty p shells aren't projected on, so their neighbours' counts and shares take in part of that weight.", "These states are calculated without spin–orbit coupling, which would split Sb 5p."], "caution": "The crystal's structure or ground state is in some doubt; see the notes after the results.", "structure": {"cell": {"a": 8.773, "b": 4.389, "c": 13.158, "beta": 109.46}, "sites": [["Zr", "1a", 0, 0, 0], ["Zr", "1a", 0.2509, 0, 0.4986], ["Zr", "1a", 0.5016, 0, 0.0001], ["Zr", "1b", 0.1245, 0.5, 0.7484], ["Ti", "1a", 0.7478, 0, 0.4965], ["Ti", "1b", 0.3767, 0.5, 0.2501], ["Ti", "1b", 0.6246, 0.5, 0.7463], ["Ti", "1b", 0.8748, 0.5, 0.2502], ["Rh", "1a", 0.1868, 0, 0.8744], ["Rh", "1a", 0.4409, 0, 0.3716], ["Rh", "1a", 0.687, 0, 0.8698], ["Rh", "1a", 0.9325, 0, 0.3728], ["Rh", "1b", 0.0641, 0.5, 0.13], ["Rh", "1b", 0.3191, 0.5, 0.6247], ["Rh", "1b", 0.567, 0.5, 0.1293], ["Rh", "1b", 0.8062, 0.5, 0.6197], ["Sb", "1a", 0.1258, 0, 0.2513], ["Sb", "1a", 0.3787, 0, 0.7489], ["Sb", "1a", 0.6266, 0, 0.2507], ["Sb", "1a", 0.8691, 0, 0.744], ["Sb", "1b", 0.2523, 0.5, 0.0038], ["Sb", "1b", 0.502, 0.5, 0.4955], ["Sb", "1b", 0.7505, 0.5, 0.9988], ["Sb", "1b", 0.9952, 0.5, 0.4967]], "relaxed_in": "r²SCAN", "starting_structure": "a calculated one from the Open Quantum Materials Database"}, "values": {"filled_shells": {"Zr 4d": {"electrons_per_atom": 3.0, "centre_eV": -2.24, "lower_mark_eV": -5.8, "upper_mark_eV": -0.5}, "Ti 3d": {"electrons_per_atom": 2.8, "centre_eV": -1.63, "lower_mark_eV": -4.4, "upper_mark_eV": -0.4}, "Rh 4d": {"electrons_per_atom": 8.4, "centre_eV": -2.84, "lower_mark_eV": -4.5, "upper_mark_eV": -1.3}, "Sb 5s": {"electrons_per_atom": 1.5, "centre_eV": -10.0, "lower_mark_eV": -10.5, "upper_mark_eV": -6.5}, "Sb 5p": {"electrons_per_atom": 3.6, "centre_eV": -3.34, "lower_mark_eV": -5.1, "upper_mark_eV": -0.8}}, "shares_within_0.3_eV_of_the_valence_band_top_percent": {"Ti 3d": 46, "Zr 4d": 30, "Sb 5p": 12, "Rh 4d": 6, "the rest": 6}, "shares_within_0.3_eV_of_the_conduction_band_bottom_percent": {"Ti 3d": 56, "Rh 4d": 19, "Zr 4d": 14, "Sb 5p": 8, "Sb 5s": 1, "the rest": 2}, "shares_of_the_highest_filled_state_percent": {"Ti 3d": 54, "Zr 4d": 34, "Sb 5p": 6, "the rest": 6}, "shares_of_the_lowest_empty_state_percent": {"Ti 3d": 81, "Zr 4d": 16, "the rest": 2}}, "ground_state": {"method": "r²SCAN", "program": "our DFT code", "energy_above_hull_meV_per_atom": 12, "magnetic_order": "none"}, "notes_on_the_results": {"notes": ["The remaining notes are on the crystal's structure and ground state.", "Without spin–orbit coupling, a narrow gap in r²SCAN of a compound of Sb, Te, Hg or Tl can be too wide as well as too narrow."]}, "run_times": {"this_property": ["Our DFT code, r²SCAN single point with density of states (24 atoms, 54 k-points, 455-point k-mesh for the density of states): 4.1 min on 16 vCPUs (AMD EPYC)."]}}